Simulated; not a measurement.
{"formula": "CuInHfS3", "space_group": "P2_1/m", "property": "Bader charges", "method": {"name": "r²SCAN, with Bader's analysis of the density", "program": "our DFT code", "known_error": "In our tests on over 100 crystals, our DFT code's and VASP's mean charges of an element differed by 0.01 e in the median, and by about 0.3 e at most, in perchlorates, where our DFT code's match a calculation with all the electrons."}, "notes": ["Sites are numbered by element in the order of the structure's list, and are given only where an element's atoms differ by 0.05 e or more.", "A Bader charge is not an oxidation state: in a salt it's usually smaller, and in an alloy it also counts how the atoms share the space.", "Our own script averages the atoms' charges, and gives any maximum of the density on a bond between two like atoms of a non-metal or metalloid to those atoms.", "The values leave out spin–orbit coupling.", "The remaining notes are on the crystal's structure and ground state.", "r²SCAN puts Cu's and Ag's filled d levels too high, so such a compound's gap is typically 0.6 to 1.1 eV too narrow, and can close."], "structure": {"cell": {"a": 7.821, "b": 3.697, "c": 9.82, "beta": 112.63}, "sites": [["Cu", "2e", 0.0753, 0.25, 0.1013], ["In", "2e", 0.2786, 0.25, 0.8087], ["Hf", "2e", 0.6941, 0.25, 0.6623], ["S", "2e", 0.0834, 0.25, 0.3378], ["S", "2e", 0.5529, 0.25, 0.3741], ["S", "2e", 0.7597, 0.25, 0.9316]], "relaxed_in": "r²SCAN", "starting_structure": "a calculated one from the Open Quantum Materials Database"}, "values": {"mean_charges_e": {"Cu": 0.44, "In": 0.74, "Hf": 2.2, "S": -1.13}, "charges_of_unlike_sites_e": {"S1": -1.11, "S2": -1.22, "S3": -1.05}, "mean_basin_volumes_Å3": {"Cu": 12.1, "In": 28.0, "Hf": 12.2, "S": 26.2}}, "ground_state": {"method": "r²SCAN", "program": "our DFT code", "energy_above_hull_meV_per_atom": 58, "magnetic_order": "none"}, "run_times": {"this_property": ["Our DFT code, r²SCAN single point with Bader charges (12 atoms, 144 k-points): 26 s on 4 vCPUs (AMD EPYC)."]}}